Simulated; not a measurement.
{"formula": "NpO2Br", "space_group": "P2_1/m", "property": "magnetic ground state among collinear orders", "method": {"name": "r²SCAN+rVV10", "program": "dft", "known_error": "On compounds of Ce, Yb and the actinides in our tests, it told rightly whether a magnet has a net moment or is an antiferromagnet in 29 of 41, and gave moments to 30 of 43 that have no magnetic order."}, "notes": ["The moments are spins alone, and a site's is that within a sphere whose radius is about 0.4 of its atom's shortest bond.", "The values with spin–orbit coupling rest on a further run, with no atom moved and the spins started along c. All the others leave it out. A small change in an actinide's spin doesn't show that the coupling matters little.", "A partly filled 5f shell has several states in r²SCAN, and a calculation can end in one that is up to 0.1 eV per atom above the lowest, with another gap and another ranking of the magnetic orders. An order of the 5f electrons can distort a crystal far more here than it really does: in our tests it strained a cubic one by 3.5%.", "The moments on neptunium are the spins alone, without the orbital moment, which opposes the spin and is usually as large or larger. The real moments on neptunium, and their order, may be quite different, or they may vanish.", "r²SCAN puts the filled 5f levels of neptunium too high and the empty ones too low, so the real gap may be much wider than r²SCAN's, as it was by 1.5 to 2 eV in our tests of three dioxides.", "With spin–orbit coupling a gap in r²SCAN+rVV10 is usually too narrow, so it needn't be nearer the real one than the gap without."], "caution": "Some of these results are doubtful; see the notes after them.", "values": {"magnetic_order": "antiferromagnetic", "kind_of_order_is_decided_in_this_method": true, "net_moment_μB_per_formula_unit": 0.0, "site_moments_μB": {"Np": [1.76, -1.76]}, "with_spin_orbit": {"sizes_of_spin_moments_μB": {"Np": 1.6}}, "without_it_on_the_same_k_points": {"sizes_of_spin_moments_μB": {"Np": 1.76}}, "list_of_orders_from_another_structure_or_filling": [{"order": "the ground state's order (spins opposed in half of the Np–Np pairs at 3.71 Å, all at 3.96 Å, all at 4.08 Å and half at 7.48 Å)", "energy_meV_per_magnetic_atom": -232}, {"order": "spins opposed in all of the Np–Np pairs at 3.71 Å, none at 3.96 Å, all at 4.08 Å and half at 7.48 Å", "energy_meV_per_magnetic_atom": -226}, {"order": "spins opposed in none of the Np–Np pairs at 3.71 Å, none at 3.96 Å, all at 4.08 Å and half at 7.48 Å", "energy_meV_per_magnetic_atom": -223}, {"order": "spins opposed in half of the Np–Np pairs at 3.71 Å, all at 3.96 Å, none at 4.08 Å and half at 7.48 Å", "energy_meV_per_magnetic_atom": -13.3}, {"order": "parallel spins", "energy_meV_per_magnetic_atom": 0}]}, "structure": {"cell": {"a": 4.085, "b": 3.947, "c": 10.267, "beta": 101.03}, "sites": [["Np", "2e", 0.0485, 0.25, 0.1566], ["O", "2e", 0.0005, 0.25, 0.9271], ["O", "2e", 0.5545, 0.25, 0.1582], ["Br", "2e", 0.81, 0.25, 0.629]], "relaxed_in": "r²SCAN+rVV10", "starting_structure": "a guess, made by putting other elements into another crystal's structure, and relaxing or resizing it with learned potentials"}, "ground_state": {"method": "r²SCAN+rVV10", "program": "dft", "energy_above_hull_meV_per_atom": 60}, "notes_on_the_results": {"notes": ["By their coarse meshes of k-points, the list's energies can be several meV off.", "The crystal's relaxation began in space group Cmcm with 8 atoms in the primitive cell, and didn't keep that symmetry.", "Spins are opposed in half of the Np–Np pairs at 3.73 Å and in all at 3.95 Å. The spins form alternating (1 −1 2) layers, 2.3 Å apart. The pairs that O bridges at over 140° are Np–O–Np at 4.08 Å (179°), all opposed.", "This is the lowest state found from nine collinear starts. The list's distances and energies, per Np, are from rougher runs with fewer k-points, on the structure to which parallel spins first relaxed. With the two compared states relaxed and with the full k-points, this state lies 18.6 meV per Np below parallel spins. The list leaves out further states, from −10.8 up. In the list, the state at 0 is a metal.", "Parallel spins gain 232 meV per Np by a distortion that changes the crystal's symmetry, to which an opposed order led, and the comparison allows for that. Much of that gain may come from another filling of the f orbitals, and not from the atoms' moves.", "The list is from before parallel spins gained 232 meV per Np, so its differences hold much of that gain, and aren't couplings of the spins."]}}